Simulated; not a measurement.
{"property": "adsorption energy", "adsorbate": "CH2F2", "adsorbate_name": "difluoromethane", "adsorbate_formula": "CH2F2", "surface": "bare NiAl(110)", "series": ["Adsorption of the fluoromethanes on bare NiAl(110), changing the number of F", "Adsorption of compounds of C on bare NiAl(110), changing the ligands", "Adsorption of CH2F2 on bare silicides and aluminides, changing the compound"], "definition": "The energy of the slab with one adsorbate, less those of the relaxed clean slab and the free adsorbate, so that a negative one means binding. It has no zero-point, thermal or spin–orbit term.", "method": "Plane-wave PAW DFT, with a dipole correction and Gaussian smearing of 0.2 eV, extrapolated to none. r²SCAN+rVV10 relaxed the slabs at a cutoff of 570 eV with a shifted 2×2 mesh, and their energies are single points with a Γ-centred 3×3 mesh. rev-vdW-DF2 and vdW-DF2 each relaxed the lowest structure and its references again, with no search of its own (so a looser form may be lower in it) and with the slab scaled to its own lattice, at 510 eV (570 for vdW-DF2). The free adsorbate is in a box, at Γ with 0.01 eV of smearing. The DFT code's cutoffs are the middle of a smooth edge, and its single points have its search for lower electronic states. The slab's runs have no spin.", "slab": "The slab was cut from the bulk crystal, with 4 atomic layers. The lowest 2 are held at the bulk's places. Its cell has 32 Ni and 32 Al, and one adsorbate on one side, which is 1.08 per nm².", "search": "The learned potential PET-MAD with D3 and another learned potential proposed poses from 208 starts and 48 further moves. DFT took a few steps in 10 trials, and went on to relax 4. The search was for the whole molecule, and didn't look for its reactions, whose products may lie much lower. Starts were put in contact, so a barrier may lie between the gas and a structure here.", "known_errors": "Against 16 measured energies of NH₃ and small organic molecules on Cu, Ag, Au and Pt, r²SCAN+rVV10 failed our check. It missed them by 0.22 eV on average (31% of their mean), always binding too strongly, and changes between like cases by 0.22 eV (42%). The other methods' errors in the energies were 11% in rev-vdW-DF2, 34% in vdW-DF2 and 55% in RPBE (4 cases). None of those adsorbates had F. Against the RPA on its own structures, on Cu, Ru, Mo and TiN, r²SCAN+rVV10 bound molecules more strongly by 0.42 eV on average (44%, in 38 cases), and atoms and radicals by 0.45 eV (12%, in 17). rev-vdW-DF2 did so by 21% and 13%. In 70 random cases, two searches that were at least as thorough as this one differed by over 0.05 eV in five (by up to 1.2 eV, or about 50%), and in a sixth only one of them found a minimum with the molecule whole. So a lower structure is missed in a few per cent or more. In 25 cases, 1.3 to 2 times the area moved the energy by 0.02 eV on average (1%), and 0.19 at most. On ten metallic faces two more held layers moved CO's and O's energies by 0.06 eV on average (2%), and by 0.13 at most.", "adsorption_energy_eV": {"r²SCAN+rVV10": -0.25, "rev-vdW-DF2": -0.2, "vdW-DF2": -0.21}, "agreement": "The 3 functionals agree on the sign. They span 0.05 eV, or 20% of r²SCAN+rVV10's value.", "in_r²SCAN+rVV10": {"geometry": {"about": "A bond here is a distance within 0.4 Å of the sum of two covalent radii, or 0.3 Å with H.", "binding": "No atom of it is within bonding distance of the surface, and it has no ordinary hydrogen bond.", "pair_that_comes_nearest_to_a_bond_ang": {"adsorbate F to surface Al": 3.1}, "height_of_its_lowest_F_over_the_outermost_Al_and_Ni_ang": 3.18, "its_most_changed_bonds_free_and_adsorbed_ang": {"C–F": [[1.36, 1.365], [1.359, 1.363]], "C–H": [[1.092, 1.094], [1.092, 1.091]]}, "largest_move_in_the_slab_but_for_H_ang": {"Al": 0.01}, "shortest_distance_to_its_periodic_images_ang": 7.94}, "parts_of_the_energy_eV": {"straining_the_slab": 0.0, "straining_the_adsorbate": 0.0, "joining_the_two_in_those_shapes": -0.25}, "rVV10's_term_within_the_whole_eV": -0.14, "bader_charges_e": {"net_on_the_adsorbate's_atoms": -0.06}, "dipole_of_the_free_adsorbate_debye": 1.88, "work_function_clean_and_covered_eV": [4.87, 4.47], "vibrations": {"about": "Harmonic and unscaled. The slab is fixed. Modes against the surface are rough, and those under 100 cm⁻¹ aren't listed.", "free_per_cm": [3103, 3029, 1525, 1446, 1267, 1182, 1109, 1067, 528], "adsorbed_per_cm": [3104, 3011, 1506, 1438, 1263, 1175, 1092, 1033, 524, 125], "change_of_zero_point_energy_on_adsorption_eV": 0.01}, "structure": {"about": "In Å, from the slab's nearest atom, with z along the outward normal.", "cell_ang": [[11.43, 0.0, 0.0], [-5.715, 8.082, 0.0], [0.0, 0.0, 23.0]], "adsorbate": ["C -0.05 1.03 3.58", "H -0.08 0.77 4.63", "H -0.04 0.17 2.90", "F 1.07 1.78 3.34", "F -1.14 1.80 3.28"], "nearest_atoms_of_the_slab": ["Ni 0.00 0.00 0.00", "Al -1.43 2.02 0.20", "Al 1.43 2.02 0.20", "Al -1.43 -2.02 0.19", "Al 1.43 -2.02 0.19", "Ni -2.85 0.00 0.00", "Ni 2.85 0.00 0.00", "Ni 0.00 4.04 0.00", "Ni -2.86 4.04 0.00", "Al -4.29 2.02 0.20"]}}, "as_the_other_functionals_relaxed_it": {"rev-vdW-DF2": {"lattice_longer_by_percent": 0.8, "distance_from_its_H_to_Ni_ang": 2.95}, "vdW-DF2": {"lattice_longer_by_percent": 2.8, "distance_from_its_H_to_Ni_ang": 3.15}}, "orbital_levels_from_the_vacuum_eV": {"about": "An empty level within 1.2 eV of the vacuum is left out.", "r²SCAN+rVV10": {"free_adsorbate": {"highest_filled": -8.54}}}, "runs_below": "They are those on the slab with its adsorbate, and any that ran out of memory. The references' had like inputs, and are left out with their warnings. The first steps were stopped after six on purpose, which the DFT code can call a failure.", "run_times": ["relaxations with a learned potential, and not DFT (69 atoms): 31 s on one shared H100.", "search for poses with the learned potential PET-MAD-S 1.6.0 and D3 (69 atoms): 655 s on 16 vCPUs (AMD EPYC).", "r²SCAN+rVV10 first steps from several poses in the DFT code, 3 runs (69 atoms): 197 to 520 s each on 8 vCPUs (AMD EPYC, Intel Xeon).", "r²SCAN+rVV10 relaxation, 3 runs (69 atoms): 44 to 258 s each on 8 vCPUs (AMD EPYC, Intel Xeon).", "r²SCAN+rVV10 forces at displaced structures, for vibrations, in the DFT code (69 atoms): 1,562 s on 8 vCPUs (Intel Xeon).", "r²SCAN+rVV10 single point, 2 runs (69 atoms): 270 to 721 s each on 8 vCPUs (AMD EPYC, Intel Xeon).", "rev-vdW-DF2 relaxation (69 atoms): 86 s on 8 vCPUs (AMD EPYC).", "rev-vdW-DF2 single point (69 atoms): 87 s on 8 vCPUs (Intel Xeon).", "vdW-DF2 relaxation (69 atoms): 199 s on 8 vCPUs (AMD EPYC).", "vdW-DF2 single point (69 atoms): 64 s on 8 vCPUs (AMD EPYC)."]}